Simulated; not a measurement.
{"material": "amorphous Zr₃₆Al₂₆La₂₆Ti₁₂ oxide", "nominal_atomic_percent": {"Al": 9.49, "La": 9.49, "O": 63.5, "Ti": 4.38, "Zr": 13.14}, "how_its_cells_were_made": "The learned potential PET-MAD-S 1.6 cooled 6 melts of about 100 atoms (starting temperature 4000 to 4400 K) at 87 to 96 K/ps, with its pressure corrected to DFT's, to 45% of their starting temperature, and then to 300 K in a few ps. VASP, in r²SCAN+rVV10 without spin, then relaxed each glass's atoms and volume at 0 K. Springs kept the hot anions from pairing. So fast a quench leaves more disorder than a real glass has, and the composition may really crystallise or unmix.", "cell": "Number 3 of 6. One cell's values scatter about the glass's.", "atoms_in_the_cell": {"Al": 9, "La": 9, "O": 61, "Ti": 4, "Zr": 13}, "structure": {"method": "A learned potential's quench, last relaxed in r²SCAN+rVV10 by our DFT code.", "cubic_cell_side_angstrom": 10.841, "positions_angstrom": {"Al": [[9.92, 10.15, 1.55], [5.92, 4.56, 6.95], [8.9, 4.79, 1.16], [4.6, 7.06, 7.46], [1.46, 2.05, 5.98], [0.03, 6.86, 6.02], [1.97, 0.67, 9.75], [6.66, 10.14, 5.35], [3.15, 8.82, 0.72]], "La": [[6.73, 0.2, 2.31], [10.03, 10.07, 4.72], [9.94, 4.85, 8.4], [2.75, 4.06, 8.33], [3.27, 4.57, 4.51], [6.78, 9.79, 8.62], [6.53, 6.94, 10.82], [6.97, 3.13, 9.77], [2.27, 0.91, 2.8]], "O": [[2.98, 10.21, 10.45], [8.12, 8.3, 9.79], [2.45, 9.11, 2.33], [9.2, 6.56, 1.08], [7.84, 0.34, 4.51], [6.79, 7.47, 2.29], [1.73, 4.88, 10.22], [1.0, 5.9, 4.63], [3.83, 10.54, 7.38], [4.91, 4.73, 0.36], [4.36, 7.54, 0.85], [5.79, 2.16, 0.66], [7.29, 5.49, 7.54], [9.44, 7.66, 4.92], [5.29, 5.05, 3.34], [8.38, 2.45, 7.76], [9.22, 5.2, 3.12], [5.77, 9.43, 4.05], [3.5, 3.23, 2.47], [1.2, 2.96, 4.44], [6.0, 10.02, 0.12], [1.05, 8.43, 5.48], [6.18, 0.69, 6.37], [3.57, 6.23, 9.03], [10.16, 3.55, 1.37], [9.83, 1.07, 6.19], [4.28, 0.39, 1.89], [0.58, 2.98, 7.24], [6.52, 3.57, 5.64], [9.07, 0.76, 0.88], [0.12, 0.07, 2.75], [5.71, 7.45, 6.0], [9.74, 5.29, 6.02], [7.25, 4.36, 1.66], [10.11, 2.47, 9.6], [3.08, 7.97, 7.31], [1.04, 8.84, 8.38], [4.37, 5.37, 6.65], [1.87, 6.24, 1.96], [9.65, 7.46, 7.4], [2.1, 7.68, 10.63], [3.18, 2.55, 6.32], [3.57, 6.96, 4.15], [7.34, 6.32, 4.47], [1.08, 0.52, 8.23], [5.74, 7.74, 8.65], [3.32, 1.75, 9.31], [8.47, 4.78, 10.23], [8.84, 3.05, 4.45], [10.78, 7.92, 2.7], [10.58, 9.12, 0.27], [5.28, 3.43, 8.14], [6.25, 2.54, 3.18], [1.59, 0.34, 5.42], [7.66, 9.17, 6.4], [9.3, 10.61, 8.58], [10.78, 6.82, 9.65], [1.14, 6.03, 7.41], [1.23, 1.29, 0.4], [5.87, 1.05, 9.05], [8.67, 9.42, 2.57]], "Ti": [[10.09, 1.34, 8.01], [1.89, 7.16, 8.68], [5.2, 3.51, 1.92], [10.36, 2.02, 0.47]], "Zr": [[9.91, 8.67, 9.12], [7.85, 7.09, 6.34], [1.79, 7.67, 3.59], [0.33, 7.17, 0.8], [3.21, 5.82, 0.37], [8.71, 7.35, 2.99], [4.62, 1.49, 7.46], [7.28, 4.3, 3.72], [5.52, 7.35, 3.93], [4.67, 0.61, 10.74], [2.08, 9.75, 6.92], [10.48, 4.31, 4.45], [7.9, 1.96, 5.86]]}}, "density": {"method": "The volume that VASP's r²SCAN+rVV10 gave after the learned potential's quench.", "known_error": "It was 4% from the measured density (root mean square) in 45 oxide glasses and dense films.", "g_per_cm3": 5.01}, "thermal_conductivity": {"method": "Calculated by the harmonic theory of Allen and Feldman, in r²SCAN+rVV10 without spin, by our plane-wave PAW DFT code. That relaxed the cell's atoms again at its volume, to 0.003 eV/Å, and found its force constants by perturbation theory, at 500 eV and Γ. They were interpolated to 4×4×4 wavevectors, with the long-ranged forces of the Born charges. A mode's diffusivity sums its couplings to the others by the heat flux, and we gave that sum's delta function a Gaussian's standard deviation of 1.2 meV, which is four spacings of the lower half of the modes. The modes have Bose–Einstein statistics, and the structure is frozen at every temperature. Anharmonicity, the long free paths of sound waves, any electrons' heat and a film's interfaces are left out.", "known_error": "It usually reads low, and it failed its check on films. For about 55 bulk oxide glasses at room temperature, it gave a median 0.8 of the measured value, and 0.65 to 1.1 for eight in ten. About a quarter of those were measured as diffusivities, which we multiplied by our own heat capacities. For 19 oxide and nitride films the median was 0.8 too, but that range was 0.5 to 1.6, and it predicted the changes between one laboratory's films no better than assuming none. In–Zn and In–Ga–Zn oxides read 0.45 to 0.75, and no oxide of Hf or Zr could be checked. Other temperatures are nearly unchecked, and the cold values can be much lower still, as Si₃N₄'s was at 100 K.", "at_300_k_w_per_m_k": 0.838, "along_x_y_and_z_at_300_k_w_per_m_k": [0.873, 0.838, 0.803], "by_temperature_w_per_m_k": {"100 K": 0.386, "150 K": 0.552, "200 K": 0.679, "250 K": 0.771, "300 K": 0.838, "400 K": 0.922, "500 K": 0.97, "600 K": 0.998}}, "dielectric_response": {"method": "Perturbation theory in r²SCAN+rVV10 by our DFT code, on a shifted 2×2×2 mesh, with the ions' part from the harmonic modes at Γ. One soft mode can dominate that part in a cell.", "known_error": "These weren't themselves checked against measurements. In 356 oxide cells both constants were a median 2% above those of a method in VASP, whose static constant erred by about 25% against measured oxides. That one was 1.6 to 1.8 times too high for five of nine films with much La or Zr, and only 0.4 to 0.6 of the four highest measured constants, those of Nb₂O₅, SrTa₂O₆, LaLuO₃ and a bismuth borate.", "electronic_dielectric_constant": 4.1, "static_dielectric_constant": 19.8, "mean_born_charges_e": {"Al": 2.91, "La": 4.23, "O": -2.4, "Ti": 4.47, "Zr": 4.93}}, "run_times": ["r²SCAN+rVV10 relaxation, perturbation theory with a field and Allen–Feldman sums in our DFT code (96 atoms): 502 s on 16 vCPUs (AMD EPYC)."]}